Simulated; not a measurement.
{"formula": "BiTe2", "space_group": "C2/m", "property": "refractive index and optical absorption", "method": {"name": "r²SCAN with spin–orbit coupling, by independent particles, with the shift that would give HSE06's gap without the coupling, and without excitons, local fields or phonons", "program": "dft", "known_error": "In our tests it missed 15 measured gaps of compounds of Tl, Pb or Bi by 0.4 eV on average, mostly too low, and eight refractive indices were 4% too high."}, "notes": ["Each transition is smeared by 0.1 eV, which limits how well an onset is placed.", "The remaining notes are on the crystal's structure and ground state.", "Without spin–orbit coupling, the gap in r²SCAN+rVV10 of a compound of Pb, Bi or Po can be far wider than the real one, as it is in PbTe and Bi₂Te₃.", "With spin–orbit coupling a gap in r²SCAN+rVV10 is usually too narrow, so it needn't be nearer the real one than the gap without."], "caution": "Some of these results are doubtful; see the notes after them.", "structure": {"cell": {"a": 18.362, "b": 4.422, "c": 13.193, "beta": 128.14}, "sites": [["Bi", "4i", 0.1164, 0, 0.4045], ["Bi", "4i", 0.1969, 0, 0.0854], ["Te", "4i", 0.1542, 0, 0.8325], ["Te", "4i", 0.2954, 0, 0.6616], ["Te", "4i", 0.4082, 0, 0.4494], ["Te", "4i", 0.4624, 0, 0.0645]], "relaxed_in": "r²SCAN+rVV10", "starting_structure": "a guess, made by putting other elements into another crystal's structure, and relaxing or resizing it with learned potentials"}, "values": {"refractive_index_at_long_wavelengths": 5.37, "electronic_permittivity": 28.8, "refractive_index_at_589_nm": 4.2, "refractive_index_at_589_nm_by_polarisation": {"at 5° from a": 4.14, "along b": 3.9, "nearly perpendicular to the ab plane": 4.64}, "birefringence_at_long_wavelengths": 1.902, "birefringence_at_589_nm": 0.738, "abbe_number": null, "onset_of_direct_absorption_at_1_per_μm_eV": 0.37, "onset_above_band_gap_eV": 0.14, "onset_of_direct_absorption_at_10_per_μm_eV": 0.88, "direct_absorption_at_589_nm_per_μm": 61, "efficiency_of_an_ideal_solar_cell_0.5_μm_thick_by_direct_absorption_percent": 2.1}, "ground_state": {"method": "r²SCAN+rVV10", "program": "dft", "energy_above_hull_meV_per_atom": 47, "magnetic_order": "none"}, "notes_on_the_results": {"notes": ["Every transition is moved up by 0.19 eV, which without the coupling would make the least direct gap 0.72 eV, as in HSE06. The coupling narrows r²SCAN's least direct gap by 0.35 eV, to 0.18 eV, which the shift makes 0.37 eV. It narrows r²SCAN's band gap by 0.47 eV, and the same change turns the 0.70 eV in HSE06 into 0.23 eV.", "Some polarisation reaches 1 per μm at 0.37 eV, and at 0.75 eV all of them do, a spread of 0.39 eV. The first polarisation lies along b and the last nearly perpendicular to the ab plane, 90° apart.", "Up to 7 eV, the mean ε₂, smoothed, has a peak of 24 at 2.0 eV.", "Light of 589 nm lies above the direct gap, so the index there is the real part of a complex one, which we haven't tested and which can change fast with the wavelength. The mean index doesn't rise from 656 nm to 486, where it is 4.55 and 3.57, so it has no Abbe number.", "Sunlight (AM1.5G) offers 69.0 mA/cm² above the band gap of 0.23 eV, of which a film 500 nm thick on a mirror, with no reflection at its front, absorbs 67.0 by direct transitions. With only the radiative loss of a perfect absorber with that gap, a film's efficiency would be 2.1%. That is as uncertain as the absorption near the edge.", "Without the coupling, by the same functional and shift, absorption would reach 1 per μm at 0.81 eV, which is 0.11 eV above its band gap of 0.70 eV; the spread between polarisations would be 0.30 eV; at 589 nm the absorption would be 53 per μm and the index 5.00; a film's efficiency would be 21.5%.", "Local fields would lower the index and the absorption most for light polarised perpendicular to its layers. In our tests on four layered semiconductors, that index less the one within the layers was 0.2 to 0.6 too high, so a large birefringence may be half the real one, and a small one many times too small or of the wrong sign. The shift exceeds the unshifted direct gap with the coupling, so the strength of the absorption near the edge is uncertain.", "The remaining notes are on the crystal's structure and ground state.", "Learned potentials relaxed some other structures of this formula and put them higher, and DFT didn't calculate them, so one may still be lower."]}, "run_times": {"this_property": ["r²SCAN single point, 2 runs (12 atoms): 9 s (24 k-points) and 17 s (96 k-points) on 4 vCPUs (AMD EPYC).", "r²SCAN single point with band energies, 4 runs (12 atoms, 60 k-points): from 11 s (bands at 45 k-points) to 18 s (bands at 115 k-points) on 16 vCPUs (AMD EPYC), summing to 54 s.", "r²SCAN single point with band energies, 2 runs (12 atoms, 60 k-points, bands at 15 k-points): 14 to 15 s each on 4 vCPUs (AMD EPYC).", "HSE06 single point with band energies (12 atoms, 48 k-points, bands at 6 k-points): 30 s on 32 vCPUs (AMD EPYC).", "r²SCAN+SOC single point with band energies (12 atoms, 40 k-points, with a search for the band edges over many further k-points): 42 s on 16 vCPUs (AMD EPYC).", "r²SCAN+SOC ground state and band symmetries (12 atoms, 6×6×6 k-mesh): 4.0 min on 16 vCPUs (AMD EPYC).", "r²SCAN+SOC single point with independent-particle optics (12 atoms, 81 k-points, 648-point k-mesh for the optics, 144 empty bands): 24 min on 32 vCPUs (AMD EPYC).", "r²SCAN single point with independent-particle optics (12 atoms, 81 k-points, 648-point k-mesh for the optics, 72 empty bands): 2.3 min on 16 vCPUs (AMD EPYC).", "r²SCAN single point with independent-particle optics (12 atoms, 80 k-points, 72 empty bands): 57 min on 4 vCPUs (AMD EPYC).", "Together these used 19 vCPU-hours."]}}